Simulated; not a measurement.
{"formula": "La2CdGeO6", "space_group": "R-3", "property": "effective masses", "method": {"name": "r²SCAN without spin–orbit coupling or phonons, as the bare bands' conductivity masses, averaged over each edge's carriers at 300 K", "program": "The DFT code and BoltzTraP2 26.3.1", "known_error": "In our tests against HSE06 with spin–orbit coupling, r²SCAN's mean masses were 8% off for the electrons of 12 semiconductors and 13% off for the holes of nine, which were mostly too light."}, "notes": ["A carrier's mass is the harmonic mean over directions.", "The distance to the next band is the least at one k-point, among the states within 0.1 eV of the edge.", "Coordinates of k are in the reciprocal axes of the conventional cell.", "The remaining notes are on the crystal's structure and ground state.", "The gap in r²SCAN is typically 20 to 30% too narrow, by our tests."], "caution": "Some of these results are doubtful; see the notes after them.", "values": {"electron_mass_mₑ": 0.55, "electron_masses_by_direction_mₑ": {"in the ab plane": 0.6, "along c": 0.48}, "electron_density_of_states_mass_mₑ": 0.55, "effective_density_of_conduction_states_at_300_K_per_cm3": 1e+19, "conduction_bottom_at": "Γ", "distance_to_the_next_conduction_band_eV": 0.85, "hole_mass_mₑ": 2.7, "hole_masses_by_direction_mₑ": {"in the ab plane": 3.0, "along c": 2.2}, "hole_density_of_states_mass_mₑ": 11, "effective_density_of_valence_states_at_300_K_per_cm3": 9e+20, "valence_top_at": "near k = (0.19, 0.39, 0.89)", "distance_to_the_next_valence_band_eV": 0.0}, "structure": {"cell": {"a": 5.781, "c": 13.502}, "sites": [["La", "6c", 0, 0, 0.2563], ["Cd", "3a", 0, 0, 0], ["Ge", "3b", 0, 0, 0.5], ["O", "18f", 0.04, 0.4304, 0.2476]], "relaxed_in": "r²SCAN", "starting_structure": "a calculated one from the Alexandria database"}, "ground_state": {"method": "r²SCAN", "program": "dft", "energy_above_hull_meV_per_atom": 52, "magnetic_order": "none"}, "notes_on_the_results": {"notes": ["HSE06 puts the valence top at zone-boundary point k = (0, 0.5, 1), so the holes' masses may differ from these."]}, "run_times": {"this_property": ["r²SCAN single point with band energies, 2 runs (10 atoms, 4×4×4 k-mesh): 4 s (bands at 1 k-point) and 9 s (bands at 74 k-points) on 4 vCPUs (Intel Xeon).", "r²SCAN single point with band energies, 4 runs (10 atoms, 4×4×4 k-mesh): from 7 s (bands at 308 k-points) to 15 s (bands at 320 k-points) on 16 vCPUs, summing to 42 s.", "BoltzTraP2, band interpolation and Boltzmann transport (10 atoms, 4 bands, 611 irreducible k-points): 12 s on 4 vCPUs (Intel Xeon).", "Together these used 13 vCPU-minutes."]}}